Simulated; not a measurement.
{"formula": "C14H16N2O8Zn", "space_group": "P-1", "property": "Seebeck coefficient against doping and temperature", "of": {"carriers": "holes"}, "method": {"name": "Boltzmann equation at a constant relaxation time, on r²SCAN's bands with spin–orbit coupling and without rVV10", "program": "The DFT code and BoltzTraP2 26.3.1", "known_error": "In our only tests with gaps over 1 eV in r²SCAN, on three oxides and TiCoSb, whose gaps reach 2.2 eV, it fell short of all 14 measured coefficients, typically by a third. Our checks add no k-points between the lines that a note describes, so a value can occasionally be off by several times what they show, above all where many bands cross near an edge, as in a supercell."}, "notes": ["Each mass is that of one parabolic band with as many holes and the same conductivity or Seebeck coefficient.", "While one sign of carrier conducts, the coefficient depends on how the relaxation time changes with energy, and not on its length. The second set of values has scattering in proportion to the density of states, which in doped crystals missed measurements by more, nearly always falling short, and sometimes had the wrong sign.", "The highest power factor is sought among the dopings of 10¹⁷ to 10²¹ per cm³ that give the coefficient the carriers' own sign, and leave the Fermi level within 0.5 eV of the gap.", "Doping only moves the Fermi level in the static crystal's bands, which is crude at 10²¹ per cm³. Phonon drag and polarons are left out, and whether the crystal can be so doped or so heated isn't calculated.", "The remaining notes are on the crystal's structure and ground state.", "The gap in r²SCAN+rVV10 is typically 20 to 30% too narrow, by our tests."], "caution": "Some of these results are doubtful; see the notes after them.", "values": {"net_doping_per_cm3": [1e+18, 1e+19, 1e+20, 1e+21], "seebeck_coefficient_microvolt_per_K": {"300 K": [658, 460, 264, 83], "600 K": [720, 522, 323, 127], "900 K": [747, 549, 350, 149]}, "seebeck_coefficient_with_scattering_by_density_of_states_microvolt_per_K": {"300 K": [630, 432, 239, 72], "600 K": [707, 509, 312, 126], "900 K": [743, 545, 347, 151]}, "seebeck_coefficient_by_axis_microvolt_per_K": {"best conducting": {"300 K": [660, 462, 265, 84], "600 K": [722, 523, 325, 129], "900 K": [749, 550, 352, 150]}, "second": {"300 K": [646, 448, 250, 61], "600 K": [697, 499, 300, 100], "900 K": [727, 528, 330, 131]}, "third": {"300 K": [null, null, null, null], "600 K": [null, null, null, null], "900 K": [null, null, null, null]}}, "conductivity_over_relaxation_time_1e18_per_ohm_m_s": {"300 K": [0.023, 0.23, 2.3, 21], "600 K": [0.021, 0.21, 2.1, 19], "900 K": [0.019, 0.19, 1.9, 17]}, "conductivity_over_relaxation_time_by_axis_1e18_per_ohm_m_s": {"best conducting": {"300 K": [0.063, 0.63, 6.2, 58], "600 K": [0.058, 0.58, 5.7, 53], "900 K": [0.052, 0.52, 5.2, 48]}, "second": {"300 K": [0.0061, 0.061, 0.6, 4.6], "600 K": [0.0048, 0.048, 0.47, 3.8], "900 K": [0.0039, 0.039, 0.38, 3.2]}, "third": {"300 K": [null, null, null, null], "600 K": [null, null, null, null], "900 K": [null, null, null, null]}}, "undoped_seebeck_coefficient_microvolt_per_K": {"900 K": 489}, "undoped_seebeck_coefficient_with_scattering_by_density_of_states_microvolt_per_K": {"900 K": 343}, "undoped_seebeck_coefficient_by_axis_microvolt_per_K": {"best conducting": {"900 K": 932}, "second": {"900 K": -1115}, "third": {"900 K": 376}}, "undoped_conductivity_over_relaxation_time_1e18_per_ohm_m_s": {"900 K": 3.8e-05}, "undoped_conductivity_over_relaxation_time_by_axis_1e18_per_ohm_m_s": {"best conducting": {"900 K": 8.4e-05}, "second": {"900 K": 2.3e-05}, "third": {"900 K": 7.8e-06}}, "undoped_carriers_of_each_sign_per_cm3": {"900 K": 1400000000000000.0}, "fermi_level_below_the_valence_band_top_eV": {"300 K": [-0.14, -0.08, -0.01, 0.09], "600 K": [-0.32, -0.2, -0.08, 0.08], "900 K": [-0.52, -0.34, -0.16, 0.05]}, "conductivity_mass_in_electron_masses": {"300 K": [1.2, 1.2, 1.2, 1.3], "600 K": [1.3, 1.3, 1.4, 1.5], "900 K": [1.5, 1.5, 1.5, 1.6]}, "seebeck_mass_in_electron_masses": {"300 K": [3.6, 3.6, 3.5, 2.9], "600 K": [2.9, 2.9, 2.8, 2.4], "900 K": [2.4, 2.4, 2.3, 2.0]}, "highest_power_factor_over_relaxation_time_1e10_W_per_m_K2_s": {"300 K": 20, "600 K": 35, "900 K": 41}, "doping_at_that_power_factor_per_cm3": {"300 K": 3e+20, "600 K": 5e+20, "900 K": 7e+20}, "seebeck_coefficient_at_that_power_factor_microvolt_per_K": {"300 K": 165, "600 K": 179, "900 K": 186}, "gap_of_these_bands_eV": 2.05}, "structure": {"cell": {"a": 5.315, "b": 7.014, "c": 9.787, "alpha": 88.05, "beta": 84.94, "gamma": 74.6}, "sites": [["N", "2i", 0.1411, 0.3222, 0.8315], ["H", "2i", 0.18, 0.8236, 0.4227], ["H", "2i", 0.2539, 0.0479, 0.4398], ["H", "2i", 0.2321, 0.5271, 0.098], ["H", "2i", 0.3473, 0.3842, 0.327], ["H", "2i", 0.3564, 0.794, 0.8485], ["H", "2i", 0.4363, 0.3058, 0.5163], ["H", "2i", 0.5134, 0.7945, 0.9825], ["H", "2i", 0.5146, 0.1797, 0.7547], ["Zn", "1a", 0, 0, 0], ["C", "2i", 0.0322, 0.4687, 0.57], ["C", "2i", 0.0403, 0.944, 0.6955], ["C", "2i", 0.09, 0.9816, 0.4351], ["C", "2i", 0.0959, 0.5539, 0.1883], ["C", "2i", 0.1528, 0.4797, 0.3169], ["C", "2i", 0.2803, 0.3504, 0.5972], ["C", "2i", 0.331, 0.2786, 0.7273], ["O", "2i", 0.1042, 1.0025, 0.1943], ["O", "2i", 0.1836, 0.2372, 0.9523], ["O", "2i", 0.2728, 0.8404, 0.6887], ["O", "2i", 0.3487, 0.782, 0.9503]], "relaxed_in": "r²SCAN+rVV10", "starting_structure": "a measured one from the Crystallography Open Database"}, "ground_state": {"method": "r²SCAN+rVV10", "program": "dft", "energy_above_hull_meV_per_atom": 235, "magnetic_order": "none"}, "notes_on_the_results": {"notes": ["The bands have a gap of 2.05 eV, against a gap of 2.06 eV without spin–orbit coupling.", "Within 0.3 eV of their top, the valence bands have maxima at the zone-boundary point k = (0.5, 0, 0) (one valley). Here k is in the reciprocal axes of the conventional cell. Valleys with a barrier of under 15 meV between them count as one. Where two bands cross, the interpolation can make the crossing look like a valley.", "The sums count the calculated bands' states within 1.2 eV of the band edges, with BoltzTraP2's limit on the Fermi function's argument (fd._FD_XMAX) set to 60. For the second set, our script finds the mean squared velocity at each energy in bins of 0.005 meV, on up to eight randomly shifted k-meshes.", "BoltzTraP2 interpolated the bands from 2,121 k-points that symmetry leaves distinct, and misses further points near the edges by about 1 meV. The crystal's lattice planes lie up to 9.7 Å apart, so each k-point near a band edge was put on a line of 12 across the zone, at right angles to those planes. As a check, the sums were repeated with lines of half as many, and with a Fourier series that is smoother from one line to the next, each time with other random shifts. That changes the given tables of Seebeck coefficients and conductivities by 5% or less, with a coefficient's size taken as at least 86 μV/K and at most 500. Any that it changes by over 5%, or doesn't give, is null, as is an axis's coefficient wherever its conductivity is. So is any mass or power factor that rests on one, or itself changes by over 10%, or whose best doping isn't settled.", "The undoped values hang on the gap, and the coefficient above all on the assumption that electrons and holes have the same relaxation time. At 900 K they hold only for a perfect crystal, since a real one's defects can outnumber so few carriers. At 300 and 600 K so few carriers cross the gap that they aren't given.", "The values without an axis are for grains of all orientations side by side. In so low a symmetry the axes are the conductivity's principal ones, which are found anew at each doping and temperature. It can conduct under 5% as well along the third as it does at best, so the coefficient there is of little use.", "The remaining notes are on the crystal's structure and ground state.", "Its volume ends 6% smaller than in the measured structure from which it began. The calculation leaves out thermal and zero-point expansion."]}, "run_times": {"this_property": ["r²SCAN single point, 2 runs (41 atoms): 5 s (30 k-points) and 13 s (126 k-points) on 16 vCPUs (AMD EPYC).", "r²SCAN single point with band energies, 3 runs (41 atoms, 30 k-points): from 9 s (bands at 15 k-points) to 12 s (bands at 115 k-points) on 16 vCPUs (AMD EPYC), summing to 31 s.", "r²SCAN+SOC single point with band energies, 4 runs (41 atoms, 30 k-points): from 35 s (bands at 64 k-points) to 1.7 min (bands at 264 k-points) on 16 vCPUs (AMD EPYC), summing to 4.2 min.", "r²SCAN+SOC single point with band energies, 7 runs (41 atoms, 30 k-points): from 88 s to 3.5 min (both of those: bands at 219 k-points) on 16 vCPUs (Intel Xeon), summing to 15 min.", "BoltzTraP2, band interpolation and Boltzmann transport, 3 runs (41 atoms, 8 bands): from 27 s (1,686 irreducible k-points) to 31 s (2,121 irreducible k-points) on 4 vCPUs (AMD EPYC), summing to 85 s.", "BoltzTraP2, band interpolation and search for valleys (41 atoms, 8 bands, 593 irreducible k-points): 4 s on 4 vCPUs (Intel Xeon).", "Together these used 5.4 vCPU-hours."]}}